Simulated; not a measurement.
{"formula": "Sr2TbAlSe5", "space_group": "Cmc2_1", "property": "point defect", "of": {"defect": "Mg on Al's site"}, "method": {"name": "r²SCAN+rVV10 supercell at one k-point, searched from several starting structures in PBEsol, corrected for its size, and set against HSE06's band edges", "program": "VASP 6.6.1, with our DFT code for the band edges and the permittivity, and pydefect 0.10.1 for the correction", "known_error": "Twenty-four acceptors' levels were 0.26 eV from measured ones on average, and mostly too deep, and localised holes were up to 0.8 eV too deep; formation energies were 0.5 eV off for Schottky and Frenkel pairs, nearly all in halides, and a like calculation of neutral oxygen vacancies was 0.8 eV off."}, "notes": ["Charges from +1 to −1 were calculated, in a supercell of 54 atoms whose images lie 11.0 Å apart. There, at one mean-value k-point, away from Γ, VASP relaxed ten defect structures with PBEsol, and then, with r²SCAN+rVV10, the best at each charge that the defect held. A relaxation stops, often at its first step in the second functional, once it is predicted to gain under 4 meV more in the first or 8 meV in the second, and that gain is counted. One that runs out of steps may have up to 50 meV left. The size correction (after Kumagai and Oba) uses a static permittivity of 12.5 to 13.1 by axis.", "The remaining notes are on the crystal's structure and ground state.", "Tb is calculated as trivalent, with its 4f electrons held in the core, so their moment and levels are left out. Its PAW file is pslibrary's, regenerated with an added f projector that was set by agreement with VASP.", "The gap in r²SCAN+rVV10 is usually too narrow, but the 4f levels that are left out, above all Pr's and Tb's, can really lie inside a wide gap, and make the real one narrower still."], "caution": "Some of these results are doubtful; see the notes after them.", "values": {"host_band_gap_eV": 2.46, "stable_charges": [1, 0, -1], "transition_levels": [{"charges": "+1/0", "above_valence_band_eV": null, "below_conduction_band_eV": null}, {"charges": "0/-1", "above_valence_band_eV": 0.56, "below_conduction_band_eV": 1.9, "kind": "hole localised at the defect"}], "formation_energy_with_fermi_level_at_valence_band_top_eV": {"+1": 0.43, "0": 0.75, "-1": 1.31}, "formation_energy_with_fermi_level_in_mid_gap_eV": 0.08, "growth_for_these_energies": {"favours_the_defect": "most", "chemical_potentials_from_elements_at_0_K_eV": {"Mg": -2.82, "Al": -2.56}, "in_equilibrium_with": ["the phases into which the crystal would decompose, in its place", "solid SrSe from the Materials Project", "solid SrAl₂Se₄ from the Materials Project", "solid SrTb₂Se₄ from the Materials Project", "solid MgSe from the Materials Project", "solid Tb₈Se₁₅ from the Materials Project"]}, "unpaired_electrons": {"+1": 0, "0": 1, "-1": 0}, "capture_of_a_carrier": {"charge_before": 0, "captures": "electron", "zero_phonon_line_eV": 1.9, "relaxation_energy_eV": 0.85, "mean_phonon_energy_meV": 18, "huang_rhys_factor": 46.3, "classical_barrier_to_nonradiative_capture_eV": 0.32, "emission_peak_if_radiative_eV": 1.05, "emission_width_at_300_K_eV": 0.5}}, "structure": {"cell": {"a": 4.088, "b": 18.367, "c": 12.823}, "sites": [["Sr", "4a", 0, 0.1168, 0], ["Sr", "4a", 0, 0.1248, 0.3561], ["Tb", "4a", 0, 0.2064, 0.655], ["Al", "4a", 0, 0.4425, 0.2549], ["Se", "4a", 0, 0.0423, 0.6505], ["Se", "4a", 0, 0.2941, 0.0053], ["Se", "4a", 0, 0.3166, 0.3137], ["Se", "4a", 0, 0.356, 0.6761], ["Se", "4a", 0, 0.4975, 0.9148]], "relaxed_in": "r²SCAN+rVV10", "starting_structure": "a calculated one from the Alexandria database"}, "ground_state": {"method": "r²SCAN+rVV10", "program": "our DFT code", "energy_above_hull_meV_per_atom": 8, "magnetic_order_without_4f_moments": "none"}, "notes_on_the_results": {"notes": ["Aligned by the mean electrostatic potential, HSE06's valence-band top lies 0.30 eV below r²SCAN+rVV10's, and its conduction-band bottom 0.13 eV above r²SCAN+rVV10's, whose gap is 2.03 eV with the supercell's settings. The 4f electrons of Tb are held in the core, so any band edge, level or trapping that they would bring is left out. Unless it is said below, a deep level stays put while those edges move, so its depth changes by that edge's shift.", "The level (+1/0) isn't settled, since if the localised hole comes out too deep, it comes out too near the valence band. The crossing (+1/−1) doesn't depend on that, and lies 0.44 eV above the valence-band top. At the level (0/−1) the hole is localised on a pair of Se that were 3.74 Å apart. Its energy is taken from the orbital that it empties, in the distorted cell with that orbital filled, since r²SCAN would spread it out, and moves with the valence-band top from r²SCAN to HSE06.", "At a charge of −1, it has 4 Se at 2.48 to 2.67 Å, where Al had 4 Se at 2.33 to 2.46 Å. At a charge of +1, it has 4 Se at 2.52 to 2.65 Å, where Al had 4 Se at 2.33 to 2.46 Å (of which 1 Se is now 3.19 Å away), and lies 1.3 Å off the site, and two Se have formed a bond of 2.44 Å. At a charge of 0 the defect has the localised hole. It is shared by two Se, which close from 3.74 to 3.20 Å and hold 45% and 30% of its orbital.", "These energies put the crystal 8 meV per atom above its competing phases of other formulas, which is within the functional's error, so it is taken as level with them, which narrows the chemical potentials' range or fixes them.", "At a charge of 0 the defect can capture an electron from the conduction-band bottom, which frees 1.90 eV. The atoms then move, by 6.1 amu^½ Å in mass-weighted distance, and give 0.85 eV to phonons, so the emission peaks at 1.05 eV. Of that relaxation, 0.16 eV is the correction for the cell's size, mostly for the ions' polarisation beyond it. The motion and its forces are only those within the cell. By the forces that set off that motion, the phonons' mean energy is 18 meV, and so the Huang–Rhys factor is 46. That makes the band 0.29 eV wide at half its height in the cold, and 0.50 eV at 300 K. The two states' parabolas cross 0.32 eV up, which is the classical barrier to capture without light. Any error in HSE06's gap passes into these energies. Stiff modes rule the phonons' mean energy, so the Huang–Rhys factor is a lower bound. In our tests in GaN, this method's emission peaks were 0.15 to 0.9 eV too low.", "These numbers aren't settled, and are only for information. Counted from the valence-band top, the runs put the level (+1/0) at 0.32 eV.", "With the Fermi level less than 1.15 eV below the conduction-band bottom its energy is below zero, so it would form until it had pushed the Fermi level back.", "The charge 0 is stable by only 0.12 eV, which is within this method's error, so it may not be stable at all. This Mg has no valence electron left to give once the defect's charge is −1, so at +1 the further holes are on the host's atoms. Only the nearest neighbours are listed, so longer bonds may be left out. HSE06 often makes so wide a gap too narrow, by a few tenths of an eV or, in the widest, by over 2 eV, so levels may lie further from one edge or both than is given, and one just inside the true gap may be missed. The edges' error also passes into the formation energies of charged states, and of those with a shallow or localised carrier."]}, "run_times": {"this_property": ["Our DFT code, r²SCAN single point, 2 runs (18 atoms): 32 s (20 k-points) and 84 s (80 k-points) on 4 vCPUs (Intel Xeon).", "Our DFT code, r²SCAN single point with band energies (18 atoms, 20 k-points, bands at 48 k-points): 29 s on 16 vCPUs (Intel Xeon).", "Our DFT code, r²SCAN single point with band energies, 2 runs (18 atoms): 26 s (20 k-points, bands at 9 k-points) and 61 s (81 k-points, bands at 4 k-points) on 4 vCPUs (Intel Xeon).", "Our DFT code, HSE06 single point (18 atoms, 20 k-points): 3.3 min on 16 vCPUs (Intel Xeon).", "Our DFT code, r²SCAN DFPT Γ-point phonons, permittivity and Born charges with their ground state (18 atoms, 40 k-points, 384-point k-mesh for the field's response in a reduced basis): 40 min on 16 vCPUs (Intel Xeon).", "pydefect, finite-size charge corrections, 17 runs: 2 to 4 s each on 4 vCPUs (AMD EPYC), summing to 48 s.", "Its runs, timed or not, include those on the perfect crystal, and any on an element, but not those behind its hull of competing phases."]}}